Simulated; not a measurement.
{"formula": "GaAlF6", "space_group": "R-3", "property": "point defect", "of": {"defect": "interstitial Ga"}, "method": {"name": "DD-RSH-CAM supercell at one k-point, with the atoms held where r²SCAN left them after a search in PBEsol, and corrected for its size", "program": "VASP 6.6.1, with our DFT code for the band gap and the permittivities, and pydefect 0.10.1 for the correction"}, "notes": ["Charges from +3 to +1 were calculated, in a supercell of 64 atoms whose images lie 9.8 Å apart. There, at one mean-value k-point, away from Γ, VASP relaxed nine defect structures with PBEsol, and then, with r²SCAN, the best at each charge that the defect held. A relaxation stops, often at its first step in the second functional, once it is predicted to gain under 4 meV more in the first or 8 meV in the second, and that gain is counted. One that runs out of steps may have up to 50 meV left. The size correction (after Kumagai and Oba) uses a static permittivity of 5.2 to 5.7 by axis.", "Only its likeliest places were calculated, so a lower one may have been missed. Only the nearest neighbours are listed, so longer bonds may be left out.", "In our tests on seven alkali halides, DD-RSH-CAM's gap was within 0.45 eV of the measured one in five, and 0.8 and 1.3 eV too wide in the two fluorides. So this gap may be too wide, and levels may lie nearer one edge or both than is given.", "The remaining notes are on the crystal's structure and ground state.", "The gap of a halide in r²SCAN is typically 25 to 35% too narrow, by our tests."], "caution": "Some of these results are doubtful; see the notes after them.", "structure": {"cell": {"a": 4.903, "c": 12.792}, "sites": [["Ga", "3a", 0, 0, 0], ["Al", "3b", 0, 0, 0.5], ["F", "18f", 0.0082, 0.3986, 0.2481]], "relaxed_in": "r²SCAN", "starting_structure": "a calculated one from the Alexandria database"}, "values": {"host_band_gap_eV": 13.65, "stable_charges": null, "transition_levels": [{"charges": "+3/+1", "above_valence_band_eV": 8.2, "below_conduction_band_eV": 5.44}, {"charges": "+1/0", "above_valence_band_eV": null, "below_conduction_band_eV": null}]}, "ground_state": {"method": "r²SCAN", "program": "our DFT code", "energy_above_hull_meV_per_atom": 4, "magnetic_order": "none"}, "notes_on_the_results": {"notes": ["VASP then ran DD-RSH-CAM on three of the defect's structures and on the perfect cell, with the atoms held. Those are the states that were stable in r²SCAN or might become so, and the hybrid hasn't tested any other charge. The valence-band top is the perfect cell's highest level, moved by r²SCAN's step from its k-point to the true top, and the gap of 13.6 eV is DD-RSH-CAM's by our DFT code. DD-RSH-CAM's share of exact exchange falls from 100% at short range to 48% at long range, which is the inverse of the crystal's electronic permittivity, and is half way between at 0.3 Å.", "The study in r²SCAN has these doubts. No charge more negative than +1 was calculated. The defect may rearrange again to take more carriers, so which of those are stable isn't known. The hybrid ran only on its structures, so a level beside a charge of 0 isn't settled here either.", "As the Fermi level rises through the gap, the defect's charge seems to go from +3 to +1, then 0. (+3/+1) lies 8.20 eV above the valence-band top and 5.44 eV below the conduction-band bottom. It takes more than one electron at once (negative U), and there the charge +2 lies 0.63 eV higher. (+1/0) isn't settled: at a charge of 0, its electron might trap itself in so polar a crystal, and no distortion that would trap it was calculated. It isn't known whether the defect can turn negative.", "Counting from the valence-band top, the study from r²SCAN's energies, in HSE06's gap of 8.9 eV, has (+3/+1) at 4.98 eV; (+1/0) not settled. That puts (+3/+1) 3.95 eV below HSE06's conduction-band bottom. Not all of that study's levels are settled.", "At a charge of +3, it has 6 F at 1.83 to 2.02 Å, and one Ga atom has moved 2.0 Å away from it. At a charge of +1, it has 9 F at 2.24 to 2.61 Å.", "At a charge of +3, DD-RSH-CAM leaves a force of 0.8 eV/Å, net of any in the perfect cell, on an atom, so that state might gain up to some tenths of an eV by relaxing."], "on_the_method": {"known_error": "This sort of defect wasn't checked systematically, but donors' levels deeper than 0.1 eV were 0.4 eV from measured ones on average, and anion vacancies' 0.2 eV."}}, "run_times": {"this_property": ["Our DFT code, r²SCAN DFPT permittivity and Born charges with their ground state (8 atoms, 100 k-points, further k-points of its own for the field's response): 11 s on 4 vCPUs (AMD EPYC).", "Our DFT code, RPA@r²SCAN dielectric matrix at one q-point with its ground state (8 atoms, 9 k-points, 797 empty bands, 150 eV screening cutoff): 22 s on 4 vCPUs (Intel Xeon).", "Our DFT code, DD-RSH-CAM single point (8 atoms, 4×4×4 k-mesh): 10 s on 16 vCPUs (AMD EPYC).", "Our DFT code, DD-RSH-CAM's screened stand-in single point with band energies (8 atoms, 4×4×4 k-mesh, bands at 1 k-point): 13 s on 16 vCPUs (AMD EPYC).", "Our DFT code, r²SCAN single point (8 atoms, 100 k-points): 5 s on 4 vCPUs (AMD EPYC).", "Our DFT code, HSE06 single point with band energies (8 atoms, 4×4×4 k-mesh, bands at 1 k-point): 15 s on 16 vCPUs (AMD EPYC).", "Our DFT code, r²SCAN single point with band energies (8 atoms, 6×6×6 k-mesh, bands at 4 k-points): 6 s on 4 vCPUs (AMD EPYC).", "Our DFT code, r²SCAN DFPT Γ-point phonons, permittivity and Born charges with their ground state (8 atoms, 100 k-points, further k-points of its own for the field's response): 11 s on 16 vCPUs (AMD EPYC).", "pydefect, finite-size charge corrections, 15 runs: 2 to 3 s each on 4 vCPUs, summing to 31 s.", "Its runs, timed or not, include those on the perfect crystal, and the semilocal search for the defect's structures."]}}